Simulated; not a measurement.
{"formula": "NbAl3", "space_group": "I4/mmm", "property": "core-level shift in X-ray photoemission", "of": {"line": "Al 2p", "reference": "aluminium, in space group 225"}, "method": {"name": "r²SCAN without spin–orbit coupling, with a core electron lifted to the Fermi level on one atom in a supercell of 36 atoms, and the valence electrons relaxed (ΔSCF). Our own script subtracts the reference crystal's result", "program": "VASP 6.6.1", "known_error": "In our tests on 43 lines of metals it missed the measured shifts by 0.3 eV on average, and Pd's and Pt's in intermetallics were about 0.6 too high."}, "notes": ["The sites of Al are numbered as the structure lists them, and a value without a site is the mean over its atoms.", "A positive shift is a higher binding energy than the reference's. The initial-state part is from the level's depth in the ground state, and the screening part is positive where the hole is screened less well than in the reference. Satellites, vibrations and surfaces are left out.", "The level's depth is from the crystal's own cell, and the screening part from two runs of the supercell with the same settings, with the hole and without. There the hole's atom is a species of its own, and the others may have softer PAW files.", "The reference was calculated at its measured structure."], "values": {"binding_energy_from_the_fermi_level_eV": 72.39, "binding_energy_shift_eV": -0.31, "initial_state_part_eV": -0.69, "screening_part_eV": 0.38, "binding_energy_from_the_fermi_level_by_site_eV": {"Al1": 72.5, "Al2": 72.34}, "binding_energy_shift_by_site_eV": {"Al1": -0.2, "Al2": -0.36}, "initial_state_part_by_site_eV": {"Al1": -0.6, "Al2": -0.74}, "screening_part_by_site_eV": {"Al1": 0.4, "Al2": 0.37}, "counted_from": "the Fermi level", "reference_counted_from": "the Fermi level"}, "structure": {"cell": {"a": 3.834, "c": 8.578}, "sites": [["Nb", "2a", 0, 0, 0], ["Al", "2b", 0, 0, 0.5], ["Al", "4d", 0, 0.5, 0.25]], "relaxed_in": "r²SCAN", "starting_structure": "a calculated one from the Materials Project"}, "ground_state": {"method": "r²SCAN", "program": "our DFT code", "energy_above_hull_meV_per_atom": 0, "magnetic_order": "none"}, "notes_on_the_results": {"notes": ["The supercell has few carriers with which to screen the hole at Al1 and Al2, and its Fermi level rises by 0.2 eV, so the energy may be too high by up to that much."]}, "run_times": {"this_property": ["VASP, r²SCAN ground state with its core levels, 2 runs: 12 s (1 atom, 23×23×23 k-mesh) and 63 s (4 atoms, 3,456 k-points) on 16 vCPUs (AMD EPYC).", "VASP, r²SCAN ΔSCF core-level binding energy from a ground state and a core-hole run, 3 runs: from 77 s (27 atoms, 4×4×4 k-mesh) to 2.8 min (36 atoms, 45 k-points) on 16 vCPUs, summing to 5.9 min.", "Together these used 1.9 vCPU-hours.", "Its runs, timed or not, include those on its reference."]}}